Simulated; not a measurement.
{"formula": "InPuSn2Br8", "space_group": "P-1", "property": "electric field gradients and quadrupole couplings", "method": {"name": "r²SCAN+U (U = 1 eV on Pu)", "program": "dft", "known_error": "In our tests on 74 crystals, none a known magnet or with a U, 83 quadrupole couplings lay typically 10% from the measured ones, but small ones can be far off, and in four salts with nearly degenerate d orbitals Fe's Mössbauer splittings were mostly 1.6 to 3 times too large."}, "notes": ["The gradients are for atoms at rest. Vzz is the tensor's principal value of largest size. A coupling is the size of eQVzz/h, for the isotope's tabulated quadrupole moment Q (Stone, IAEA, INDC(NDS)-0833, 2021). A site's number counts its element's sites in the structure's order.", "Spin–orbit coupling is left out, which can move the gradients at and beside In, Pu and Sn. In our tests it moved some heavy elements' by next to nothing, and Bi's in Bi₂Se₃ by over half.", "The gradients are those of the magnetic state, whose order, uneven filling of the orbitals or slight distortion can give a site a gradient or an asymmetry that the structure's symmetry forbids. Where it makes a site's atoms differ, the largest is given. An NQR line leaves out the hyperfine field of that order, which would split it.", "The remaining notes are on the crystal's structure and ground state.", "r²SCAN+U can choose the wrong magnetic order, or give one to a crystal that really has none."], "caution": "Some of these results are doubtful; see the notes after them.", "structure": {"cell": {"a": 6.663, "b": 7.193, "c": 9.379, "alpha": 86.19, "beta": 88.01, "gamma": 89.04}, "sites": [["In", "1a", 0, 0, 0], ["Pu", "1b", 0, 0, 0.5], ["Sn", "2i", 0.497, 0.5086, 0.755], ["Br", "2i", 0.2338, 0.8307, 0.2768], ["Br", "2i", 0.2446, 0.3326, 0.4695], ["Br", "2i", 0.2608, 0.8642, 0.725], ["Br", "2i", 0.2646, 0.3656, 0.0471]], "relaxed_in": "r²SCAN+U (U = 1 eV on Pu)", "starting_structure": "a calculated one from the Alexandria database"}, "values": {"sites": {"In": {"Vzz_1e21_V_per_m2": -2.69, "asymmetry": 0.07, "isotope": "115In", "quadrupole_coupling_size_MHz": 50.2, "highest_NQR_line_MHz": 8.36}, "Pu": {"Vzz_1e21_V_per_m2": null}, "Sn": {"Vzz_1e21_V_per_m2": -11.1, "asymmetry": 0.19}, "Br1": {"Vzz_1e21_V_per_m2": 13.5, "asymmetry": 0.83, "Vzz_axis": "towards a neighbouring Sn", "isotope": "79Br", "quadrupole_coupling_size_MHz": 100, "highest_NQR_line_MHz": 55.7}, "Br2": {"Vzz_1e21_V_per_m2": 19.9, "asymmetry": 0.66, "Vzz_axis": "at 15° to its shortest bond (to Sn)", "isotope": "79Br", "quadrupole_coupling_size_MHz": 149, "highest_NQR_line_MHz": 79.5}, "Br3": {"Vzz_1e21_V_per_m2": 14.7, "asymmetry": 0.87, "Vzz_axis": "at 35° to its shortest bond (to Pu)", "isotope": "79Br", "quadrupole_coupling_size_MHz": 110, "highest_NQR_line_MHz": 61.4}, "Br4": {"Vzz_1e21_V_per_m2": 23.8, "asymmetry": 0.47, "Vzz_axis": "towards a neighbouring Sn", "isotope": "79Br", "quadrupole_coupling_size_MHz": 178, "highest_NQR_line_MHz": 92.0}}}, "ground_state": {"method": "r²SCAN+U", "program": "dft", "energy_above_hull_meV_per_atom": 41, "magnetic_order": "ferromagnetic", "kind_of_order_is_decided_in_this_method": false}, "notes_on_the_results": {"notes": ["In 10²¹ V/m², Vzz comes out as −6.83 (asymmetry 0.25) at Pu. That isn't given as a value, since the f shell may be partly filled, and this calculation can't be relied on for which of its orbitals are filled.", "By Löwdin's projections, Br2's p orbital along the axis of Vzz holds 1.65 electrons, and the two across it 1.85 each on average; Br3's p orbital along the axis of Vzz holds 1.69 electrons, and the two across it 1.83 each on average; Br4's p orbital along the axis of Vzz holds 1.62 electrons, and the two across it 1.87 each on average. These counts move charge from anions to cations, so they compare only between sites with like neighbours, and to about 0.03 electron. In our tests such counts followed large changes of a gradient, but not always those of about 10%.", "Where the asymmetry is near 1, Vzz's sign and axis say little.", "The remaining notes are on the crystal's structure and ground state.", "The crystal's relaxation moved far from the starting structure.", "The crystal's relaxation began in space group P2/m with 12 atoms in the primitive cell, and didn't keep that symmetry.", "The ground state's moments on plutonium are the spins alone, without the orbital moments that spin–orbit coupling brings. The real moments on plutonium, and their order, may be quite different, or they may vanish.", "The magnetic order is undecided, since the lowest states are too close to rank with confidence.", "The gap depends on the order: in r²SCAN+U and on the same k-points, another state, with opposed spins and no net moment, has a gap that is 0.06 eV wider.", "The electrons with a U may settle in several states, and this is the lowest that a search found in this cell. An order of f orbitals can distort a crystal far more here than it really does."]}, "run_times": {"this_property": ["r²SCAN+U single point with electric field gradients (12 atoms, 96 k-points, spin-polarised): 82 s on 16 vCPUs (Intel Xeon).", "r²SCAN+U single point (12 atoms, 96 k-points, spin-polarised): 82 s on 16 vCPUs (Intel Xeon).", "Together these used 44 vCPU-minutes."]}}